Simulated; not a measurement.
{"formula": "Ta6V7", "space_group": "R-3m", "property": "optical response and colour of a metal", "method": {"name": "r²SCAN", "program": "dft", "known_error": "In our tests on 21 metals, its reflectance near 633 nm missed the measured one by 4 percentage points in the median, but by 19 to 28 in copper, TiN and AuAl₂, and in an earlier test by 38 in VN."}, "notes": ["The spectrum is that of independent particles, without local fields or spin–orbit coupling. The free electrons' damping isn't calculated, but taken as 0.1 eV. The transitions between bands are smeared by 0.1 eV, and their lifetimes, which would smooth peaks and dips, are left out.", "A reflectance is a flat surface's at normal incidence, and the colour is that of its mirror reflection in daylight. They and ε are means over polarisations. The film is free-standing and has that mean ε, and the sunlight is AM1.5G. The sphere is far smaller than the wavelength, and a value for a range is a mean over photon energy.", "The lowest plasmon is taken as the first energy at which ε₁ rises through zero with an ε₂ under 2, or under 5 if that zero is sharp. The strongest peak of energy loss can lie far higher. Over 8 eV ε₁ often grazes zero, so the plasmon can be many eV wide, and another zero could have counted. Its energy hasn't been tested against measurement."], "structure": {"cell": {"a": 5.014, "c": 27.91}, "sites": [["Ta", "6c", 0, 0, 0.1672], ["Ta", "6c", 0, 0, 0.3513], ["Ta", "6c", 0, 0, 0.4543], ["V", "3a", 0, 0, 0], ["V", "18h", 0.1657, 0.8343, 0.7408]], "relaxed_in": "r²SCAN", "starting_structure": "a calculated one from the Open Quantum Materials Database"}, "values": {"unscreened_plasma_energy_of_free_electrons_eV": 2.65, "least_unscreened_plasma_energy_over_polarisations_eV": 2.13, "polarisation_of_plasmon_and_onset": "across c", "lowest_plasmon_eV": 21.57, "interband_onset_eV": null, "reflectance_percent": {"450 nm": 61, "550 nm": 61, "633 nm": 60, "650 nm": 60}, "permittivity_at_633_nm": {"ε1": 2.3, "ε2": 33}, "interband_ε2": {"0.5 eV": 88, "0.75 eV": 56, "1 eV": 48, "1.25 eV": 44, "1.5 eV": 42, "2 eV": 32, "3 eV": 20, "5 eV": 13}, "colour_CIELAB": {"L*": 82, "a*": 0, "b*": 0, "C*": 0}, "sunlight_absorbed_by_an_opaque_piece_percent": 37, "daylight_through_a_10_nm_film_percent": 13, "width_of_hyperbolic_range_eV": 0.0, "absorption_of_a_small_sphere_in_water_um2_per_um3": {"400 to 700 nm": 9.8, "700 to 1350 nm": 3.2}, "mean_interband_ε2_from_800_to_2500_nm": 52}, "ground_state": {"method": "r²SCAN", "program": "dft", "energy_above_hull_meV_per_atom": 20, "magnetic_order": "none"}, "notes_on_the_results": {"notes": ["The free electrons' plasma energy is 2.65 eV (2.9 across c and 2.1 along c). The plasmon is given for light polarised across c, where the crystal conducts best. That polarisation's ε₁ first rises through zero at 0.78 eV, but with an ε₂ of 56 that is too damped to count as a plasmon. The lowest zero that is sharp, or has little loss, is the plasmon at 21.57 eV.", "For light polarised across c, the ε₂ of the transitions between bands is already over 1 at 0.3 eV, the lowest energy that is looked at, so no onset is given. A clear window, in which it stays under 1 just above the plasmon, is looked for only where the plasmon lies under 5 eV.", "The absorption of a small sphere of it in water has no strong, clear peak between 0.5 and 5 eV, but rises to 41 μm² per μm³ by 5 eV. The sphere's plasmon needs ε₁ near −3.5 and a small ε₂.", "From 0.42 eV to 0.78 eV, ε₁ is negative for one polarisation and positive for another, and that is the widest of several such stretches. But to count as hyperbolic it has to be larger in size than ε₂ in both, and no such range is 0.05 eV wide. Within that stretch it comes nearest at 0.58 eV, where ε is −9.2 + 83i across c and 8.2 + 70i along c."]}, "run_times": {"this_property": ["r²SCAN single point with independent-particle optics (13 atoms, 392 k-points, 213 bands, k·p interpolation between the k-points): 2.5 min on 4 vCPUs (AMD EPYC)."]}}